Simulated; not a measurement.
{"formula": "Sc2CrIrO8", "space_group": "Cmmm", "property": "lattice thermal conductivity", "of": {"temperature_K": 300}, "method": {"name": "harmonic phonons by finite displacements in r²SCAN", "program": "Our DFT code for the forces and phonopy 4.13 for the interpolation, with our own scripts for the force constants and sums", "known_error": "In our tests of r²SCAN, 11 of 136 crystals with a measured structure had an imaginary mode, and in 7 crystals whose lowest mode was at 20i to 73i cm⁻¹, VASP's lay within 9 cm⁻¹ of it."}, "notes": ["Its magnetic state has less symmetry than its space group, as has any distortion that comes with it, which can split modes, and where it makes two kinds of one named point, the softer is listed.", "The electrons are smeared by 0.15 eV, which weakens any anomaly that comes from the Fermi surface.", "The k-points can move a metal's low modes far: in our tests a denser mesh raised one by half in one metal, and made a large imaginary one real in another.", "The spectrum is that of this magnetic state, and weak moments that the real metal lacks could hide an instability.", "Wavevectors q are in the reciprocal axes of the conventional cell.", "The values leave out spin–orbit coupling.", "The remaining notes are on the crystal's structure and ground state.", "Without a U, r²SCAN can turn an insulating oxide or halide with moments into a metal.", "The magnetic orders were compared without spin–orbit coupling, which is strong on Ir, and can change which is lowest.", "r²SCAN can give a metal moments that are too large, or that the real one lacks, and can choose the wrong order."], "caution": "The crystal's structure or ground state is in some doubt; see the notes after the results.", "structure": {"cell": {"a": 6.462, "b": 6.658, "c": 6.167}, "sites": [["Sc", "4k", 0, 0, 0.2453], ["Cr", "2b", 0.5, 0, 0], ["Ir", "2c", 0.5, 0, 0.5], ["O", "4g", 0.2181, 0, 0], ["O", "4h", 0.2085, 0, 0.5], ["O", "8n", 0, 0.3192, 0.2432]], "relaxed_in": "r²SCAN", "starting_structure": "a calculated one from the Alexandria database"}, "values": {"conductivity_W_per_m_K": null}, "ground_state": {"method": "r²SCAN", "program": "our DFT code", "energy_above_hull_meV_per_atom": 123, "magnetic_order": "antiferromagnetic", "kind_of_order_is_decided_in_this_method": false}, "notes_on_the_results": {"notes": ["No conductivity was calculated, since the Boltzmann equation needs every phonon to be real.", "There are imaginary modes at 1 of the 8 wavevectors that were calculated. The lowest calculated mode is 16i cm⁻¹ at q = (1/2, 1/2, 0). It has 50% of its kinetic energy on Ir and 40% on Cr, and moves the atoms mostly along c. Cr moves furthest. So in r²SCAN the crystal would distort at 0 K, but that functional can invent such a mode in a magnetic metal. In our test it gave a stable ferromagnet (hcp Co) a mode of about 250i cm⁻¹ in two codes, where PBEsol has a real one at 266 cm⁻¹. The interpolation between the waves goes down to 45i cm⁻¹, which may be its own error.", "The remaining notes are on the crystal's structure and ground state.", "The magnetic order is undecided, since the lowest states are too close to rank with confidence."]}, "run_times": {"this_property": ["Our DFT code, r²SCAN single point, 115 runs (spin-polarised): from 45 s (24 atoms, 256 k-points) to 8.8 min (48 atoms, 300 k-points) on 16 vCPUs (AMD EPYC), summing to 5.6 h.", "phonopy, phonon spectrum and thermal properties from given force constants (12 atoms): 2 s on 4 vCPUs (AMD EPYC).", "phonopy, phonon density of states from given force constants (12 atoms): 3 s on 4 vCPUs (AMD EPYC).", "Together these used 89 vCPU-hours."]}}